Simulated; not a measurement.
{"formula": "MgTi4S8", "space_group": "R-3m", "property": "magnetic moments under pressure", "method": {"name": "r²SCAN, from cells of slightly less and more volume with the shape and atoms relaxed, at 0 K", "program": "dft", "known_error": "In our tests of r²SCAN on three strongly magnetic metals, the net moment's fall with pressure was within 12% of the measured one in two of them, but three times too small in YFe₂, and in 29 crystals whose d ln m/d ln V was 1 or more, another meta-GGA found no magnetic order in half, and typically differed by a factor of two in the rest."}, "notes": ["The remaining notes are on the crystal's structure and ground state.", "Without a U, r²SCAN can turn an insulating sulfide or selenide with moments into a metal, as r²SCAN did GaV₄S₈ in our tests, though most such metals had no gap in HSE06 either.", "r²SCAN can give a metal moments that are too large, or that the real one lacks, and can choose the wrong order."], "caution": "Some of these results are doubtful; see the notes after them.", "structure": {"cell": {"a": 6.849, "c": 18.491}, "sites": [["Mg", "3a", 0, 0, 0], ["Ti", "3b", 0, 0, 0.5], ["Ti", "9d", 0.5, 0, 0.5], ["S", "6c", 0, 0, 0.2425], ["S", "18h", 0.1664, 0.8336, 0.5782]], "relaxed_in": "r²SCAN", "starting_structure": "a calculated one from the Materials Project"}, "values": {"log_moment_slope_with_log_volume": null, "hydrostatic_bulk_modulus_GPa": 48.2}, "ground_state": {"method": "r²SCAN", "program": "dft", "energy_above_hull_meV_per_atom": 12, "magnetic_order": "ferromagnetic"}, "notes_on_the_results": {"notes": ["With 2% less and more volume (steps of 0.02 in ln V), and the shape and atoms relaxed, in the same magnetic order, the pressure changes by +1.00 and −0.92 GPa, which is a bulk modulus of 48.2 GPa. Each 1% of volume changes a by 0.23% and c by 0.54%.", "The integral of the spin density's size, which is 0.08 μB per atom, changes by −40.70% when squeezed and by +20.91% when stretched. Those make no single slope, as where the spin state changes. The squeezed side alone gives a d ln m/d ln V of 20.35 and the stretched side 10.46, and neither counts as a result.", "The remaining notes are on the crystal's structure and ground state.", "Another structure of this formula, one from Alexandria in space group C2/m, lies 10 meV per atom below the crystal."]}, "run_times": {"this_property": ["r²SCAN relaxation in a fixed cell, 9 runs (13 atoms, 432 k-points, spin-polarised): from 9 s (2 steps) to 72 s (4 steps) on 16 vCPUs, summing to 3.5 min."]}}